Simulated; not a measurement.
{"formula": "MnFeGe", "space_group": "Pnma", "property": "magnetic moments under pressure", "method": {"name": "r²SCAN, from cells of slightly less and more volume with the shape and atoms relaxed, at 0 K", "program": "dft", "known_error": "In our tests of r²SCAN on three strongly magnetic metals, the net moment's fall with pressure was within 12% of the measured one in two of them, but three times too small in YFe₂, and in 29 crystals whose d ln m/d ln V was 1 or more, another meta-GGA found no magnetic order in half, and typically differed by a factor of two in the rest."}, "notes": ["r²SCAN can give V, Cr or Mn moments that are too large, or that the real metal lacks, and may then make it far too soft. In one test, on ten metals in which a third or more of the atoms were of those elements and had at least 1 μB, three bulk moduli were 24 to 43% below the measured ones, and the rest within 18%.", "The remaining notes are on the crystal's structure and ground state.", "r²SCAN puts the magnetic metals Cr, Fe and Co too low in energy beside many of their compounds, so one that has been made can seem unstable, most of all where that element is among its competing phases.", "r²SCAN can give a metal moments that are too large, or that the real one lacks, and can choose the wrong order.", "r²SCAN's large moments on Mn made several metals' volumes over 5% too large in our tests."], "structure": {"cell": {"a": 5.175, "b": 3.803, "c": 7.889}, "sites": [["Mn", "4c", 0.1562, 0.25, 0.0735], ["Fe", "4c", 0.0997, 0.25, 0.7343], ["Ge", "4c", 0.1686, 0.25, 0.3949]], "relaxed_in": "r²SCAN", "starting_structure": "a calculated one from the Alexandria database"}, "values": {"log_moment_slope_with_log_volume": 1.16, "hydrostatic_bulk_modulus_GPa": 102}, "ground_state": {"method": "r²SCAN", "program": "dft", "energy_above_hull_meV_per_atom": 75, "magnetic_order": "ferromagnetic"}, "notes_on_the_results": {"notes": ["With 2% less and more volume (steps of 0.02 in ln V), and the shape and atoms relaxed, in the same magnetic order, the pressure changes by +2.33 and −1.77 GPa, which is a bulk modulus of 102 GPa. Each 1% of volume changes a by 0.22%, b by 0.19% and c by 0.59%.", "The integral of the spin density's size, which is 2.03 μB per atom, changes by −2.20% when squeezed and by +2.44% when stretched, so d ln m/d ln V is 1.16. The net moment changes by −0.112 and +0.134 μB per formula unit.", "The remaining notes are on the crystal's structure and ground state.", "The crystal lies 75 meV per atom above another structure of this formula, one built by analogy with a form of MnNiGe, in space group Pnma too but with its atoms arranged differently."]}, "run_times": {"this_property": ["r²SCAN relaxation in a fixed cell, 8 runs (12 atoms, 560 k-points, spin-polarised): from 28 s (2 steps) to 69 s (5 steps) on 16 vCPUs, summing to 6.0 min."]}}